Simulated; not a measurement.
{"formula": "CaY2", "space_group": "I4/mmm", "property": "a calculation that gave no result", "of": {"calculation": "magnetocrystalline anisotropy", "settings": {"functional": "r2SCAN", "self-consistent": false}}, "method": {"name": "magnetocrystalline anisotropy, for the crystal as relaxed in r²SCAN", "program": "dft"}, "notes": ["The remaining notes are on the crystal's structure and ground state.", "r²SCAN can give a metal moments that are too large, or that the real one lacks, and can choose the wrong order."], "caution": "The crystal's structure or ground state is in some doubt; see the notes after the results.", "structure": {"cell": {"a": 3.78, "c": 15.215}, "sites": [["Ca", "2a", 0, 0, 0], ["Y", "4e", 0, 0, 0.3227]], "relaxed_in": "r²SCAN", "starting_structure": "a calculated one from the Alexandria database"}, "ground_state": {"method": "r²SCAN", "program": "dft", "energy_above_hull_meV_per_atom": 96, "magnetic_order": "ferromagnetic"}, "notes_on_the_results": {"notes": ["The anisotropy is not settled, since the spins' response to spin–orbit coupling could not be solved.", "The remaining notes are on the crystal's structure and ground state.", "Another structure of this formula, one built by analogy in space group C2/m, lies 43 meV per atom below the crystal."]}, "run_times": {"this_calculation": ["r²SCAN single point with force-theorem magnetic anisotropy, stopped by an error (3 atoms, 512 k-points, spin-polarised): 13 s on 16 vCPUs (AMD EPYC)."]}}